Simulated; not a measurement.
{"formula": "K2PbPaS4", "space_group": "P2/m", "property": "band gap", "method": {"name": "HSE06, without phonons or spin–orbit coupling", "program": "dft", "known_error": "We have no test on such magnets, and in our tests on four magnetic dioxides of actinides HSE06 missed the measured gap by 0.3 eV on average."}, "notes": ["Whether the gap is direct is judged in the zone of the magnetic cell, which is 4 times as large as the crystal's primitive cell and folds its bands.", "Spin–orbit coupling, which is left out, splits a partly filled f shell, and may change this gap markedly.", "The remaining notes are on the crystal's structure and ground state.", "Few compounds of Pa have been made, so a missing competing phase is likelier than usual.", "A partly filled 5f shell has several states in r²SCAN, and a calculation can end in one that is up to 0.1 eV per atom above the lowest, with another gap and another ranking of the magnetic orders.", "r²SCAN puts the filled 5f levels of protactinium too high and the empty ones too low, so the real gap may be much wider than r²SCAN's.", "r²SCAN+rVV10 can choose the wrong magnetic order, or give one to a crystal that really has none."], "caution": "The crystal's structure or ground state is in some doubt; see the notes after the results.", "values": {"band_gap_eV": 2.14, "gap_type": "direct", "least_direct_gap_eV": 2.14, "band_gap_with_spin_orbit_eV": null}, "structure": {"cell": {"a": 7.324, "b": 4.182, "c": 7.59, "beta": 108.15}, "sites": [["K", "1a", 0, 0, 0], ["K", "1e", 0.5, 0.5, 0], ["Pb", "1f", 0, 0.5, 0.5], ["Pa", "1g", 0.5, 0, 0.5], ["S", "2m", 0.2629, 0, 0.712], ["S", "2n", 0.2816, 0.5, 0.2923]], "relaxed_in": "r²SCAN+rVV10", "starting_structure": "a calculated one from the Alexandria database"}, "ground_state": {"method": "r²SCAN+rVV10", "program": "dft", "energy_above_hull_meV_per_atom": 9, "band_gap_eV": 0.67, "band_gap_with_spin_orbit_eV": 0.52, "magnetic_order": "antiferromagnetic"}, "notes_on_the_results": {"notes": ["HSE06 with spin–orbit coupling isn't set up here for magnets. The change that the coupling makes in r²SCAN+rVV10 would leave a gap of 1.99 eV, but what it does to this partly filled shell there needn't hold in HSE06.", "The remaining notes are on the crystal's structure and ground state.", "The ground state's moments on protactinium are the spins alone, without the orbital moments that spin–orbit coupling brings. The real moments on protactinium, and their order, may be quite different, or they may vanish.", "Against the structure on which the magnetic orders were first compared, the lowest one's relaxation strains the crystal by up to 1.4%.", "The ground state's band edges weren't searched for again with spin–orbit coupling, so its gap with that may be too wide."]}, "run_times": {"this_property": ["HSE06 single point with band energies, 2 runs (32 atoms, 10 k-points, bands at 7 k-points, spin-polarised): 22 to 25 min each on 32 vCPUs (Intel Xeon).", "PBEsol+U single point, 2 runs (32 atoms, 4 k-points, spin-polarised): 58 s to 5.0 min each on 4 vCPUs (Intel Xeon).", "PBEsol+U single point (32 atoms, 4 k-points, spin-polarised): 3.1 min on 16 vCPUs (Intel Xeon).", "PBEsol+U search for the lowest filling of the orbitals (32 atoms, 4 k-points, spin-polarised, light settings): 6.0 min on 4 vCPUs (Intel Xeon).", "Together these used 27 vCPU-hours."]}}